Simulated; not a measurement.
{"formula": "Ba2PbIrO6", "space_group": "C2/m", "property": "effective masses", "method": {"name": "r²SCAN without spin–orbit coupling or phonons, as the bare bands' conductivity masses, averaged over each edge's carriers at 300 K", "program": "The DFT code and BoltzTraP2 26.3.1", "known_error": "We have no test on magnets, whose masses depend strongly on the functional."}, "notes": ["A carrier's mass is the harmonic mean over directions.", "The distance to the next band is the least at one k-point, among the states within 0.1 eV of the edge.", "Spin–orbit coupling on its heavy atoms can change the masses markedly.", "The moments are held in their order, which a real crystal may have lost at 300 K. Another order, even of nearly the same energy, can halve or double a heavy mass.", "The remaining notes are on the crystal's structure and ground state.", "The ground state's two gaps alone don't show whether spin–orbit coupling has inverted the bands.", "With spin–orbit coupling a gap in r²SCAN is usually too narrow, unless the bands are inverted, so it needn't be nearer the real one than the gap without.", "The magnetic orders were compared without spin–orbit coupling, which is strong on Ir, and can change which is lowest.", "r²SCAN can choose the wrong magnetic order, or give one to a crystal that really has none."], "caution": "Some of these results are doubtful; see the notes after them.", "structure": {"cell": {"a": 10.423, "b": 6.004, "c": 6.185, "beta": 124.68}, "sites": [["Ba", "4i", 0.2459, 0, 0.7393], ["Pb", "2a", 0, 0, 0], ["Ir", "2d", 0, 0.5, 0.5], ["O", "4i", 0.2816, 0, 0.2068], ["O", "8j", 0.0432, 0.2726, 0.327]], "relaxed_in": "r²SCAN", "starting_structure": "a calculated one, made by putting other elements into a structure from the Materials Project or the Crystallography Open Database and relaxing it with the learned potential PET-OMat"}, "values": {"electron_mass_mₑ": 1.1, "electron_masses_by_direction_mₑ": {"at 13° from a": 0.84, "at 13° from the normal to the ab plane": 1.0, "along b": 1.5}, "electron_density_of_states_mass_mₑ": 0.85, "effective_density_of_conduction_states_at_300_K_per_cm3": 2e+19, "distance_to_the_next_conduction_band_of_its_spin_eV": 0.15, "hole_mass_mₑ": 0.43, "hole_masses_by_direction_mₑ": {"at 17° from c": 0.27, "along b": 0.49, "at 17° from the normal to the bc plane": 0.75}, "hole_density_of_states_mass_mₑ": 0.58, "effective_density_of_valence_states_at_300_K_per_cm3": 1.1e+19, "distance_to_the_next_valence_band_of_its_spin_eV": 0.01}, "ground_state": {"method": "r²SCAN", "program": "dft", "energy_above_hull_meV_per_atom": 32, "magnetic_order": "antiferromagnetic"}, "notes_on_the_results": {"notes": ["The gap of these bands, 0.38 eV, is well under HSE06's, 0.89, but HSE06 can overstate the gaps of such compounds, so either may be the nearer.", "The real crystal may be a metal, without these band edges.", "The magnetic cell is twice as large as the crystal's primitive cell. That folds the bands, so the next band can be the same one, brought from another wavevector.", "The remaining notes are on the crystal's structure and ground state.", "Without a U, the gap in r²SCAN of a compound with moments on an open d shell can be several times too narrow."]}, "run_times": {"this_property": ["r²SCAN single point with band energies, 6 runs (20 atoms, 108 k-points, spin-polarised): from 23 s (bands at 55 k-points) to 2.0 min (bands at 320 k-points) on 16 vCPUs (Intel Xeon), summing to 7.2 min.", "BoltzTraP2, band interpolation and Boltzmann transport (20 atoms, 10 bands, 800 irreducible k-points): 30 s on 4 vCPUs (AMD EPYC).", "Together these used 1.9 vCPU-hours."]}}